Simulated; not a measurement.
{"reaction": "Te(iPr)2 → Te(iPr) + iPr", "what": "Loss of iPr from diisopropyltellurium as a radical, in the gas", "ligands": {"iPr": "isopropyl"}, "about": "Each species is calculated as one uncharged molecule in vacuum, in its lowest form found, whatever its form in a real solid, liquid or vapour. Molecules are chosen to fill series, and some have never been made.", "series": ["Loss of iPr from M(iPr)2 as a radical, in the gas", "Loss of X from TeX2 as a radical, in the gas", "Loss of iPr from Te(iPr)Z as a radical, in the gas"], "method": {"program": "The DFT code, in Gaussian basis sets, with all electrons and scalar relativity (X2C).", "structures": "Shapes, conformers and spins were searched with the learned potential OrbMol-v2. The lowest few of each spin were then relaxed in PBE0-D3(BJ), which also gave the harmonic vibrations. That used x2c-TZVPPall on C and H, and the energies' basis on other atoms.", "energies": "Single points on those structures, each with a search for lower electronic states, in x2c-TZVPPall (quadruple zeta from K on) with added diffuse functions, and with no counterpoise correction. Open shells are unrestricted, and so is a singlet where that lowers it. Each species has the spin that is lowest in ωB97M-V, which is the main method. ωB97M(2) is a double hybrid.", "CCSD(T)": "On restricted Hartree–Fock orbitals, in x2c-TZVPPall, plus MP2's change on going to x2c-QZVPPall with added diffuse functions. Hf to Hg instead have cc-pwCVTZ-PP and cc-pwCVQZ-PP, with core potentials. The valence is correlated, with any shells just under it, and the rest is frozen. It isn't extrapolated to a complete basis.", "thermal_terms": "An ideal gas at 1 bar, of rigid rotors with PBE0-D3(BJ)'s unscaled harmonic vibrations. The entropy of modes under about 100 cm⁻¹ is damped by Grimme's formula. Only one conformer counts, so entropies and free energies of floppy molecules are rough. All the methods share these terms, and the spin–orbit shift.", "charges_and_bond_orders": "Intrinsic charges and spin populations come from the DFT code's own form of intrinsic atomic orbitals, and bond orders are Wiberg–Mayer indices in similar orbitals.", "spin_orbit_coupling": "Its shift is that of self-consistent two-component PBE0, in a triple-zeta basis with spin–orbit core potentials on heavy atoms. A light degenerate radical has its first-order lowering instead, and a free F, Cl or Br atom has its hydride's shift plus that lowering (an atom's from the DFT code's built-in PBE atom)."}, "check_against_measurements": "On 36 measured main-group bond enthalpies (nearly all to H, halogens or alkyls, and none of them to Ga or In), ωB97M-V is off by a mean of 10 kJ/mol (3.1%), and passes the marks that were set beforehand. Its changes between like molecules are 18% off, and 40 of the 40 clear ones have the right sign. The other methods' mean errors are PBE0-D3(BJ) 4.7% on 39, r²SCAN-D4 5.4% on 39, ωB97M(2) 3.3%, CCSD(T) 3.3% on 38. Cases that the two ωB97M functionals were probably fitted to don't count for those.", "check_of_the_search": "Of 139 random reactions that were searched again, with 2.5 times the effort and other random starts, 0 of 263 species and 2 of 32 saddles came out over 4 kJ/mol lower. The largest fall in a barrier was 41 kJ/mol (13%). The reaction enthalpies moved by a mean of 0.1 kJ/mol (0.04%). That leaves out 1 whose repeat hadn't ended.", "products_less_reactants": {"enthalpy_at_298_K_kJ_per_mol": {"ωB97M-V": 202.5, "PBE0-D3(BJ)": 198.7, "r²SCAN-D4": 182.7, "ωB97M(2)": 216.0, "CCSD(T)": 214.3}, "agreement": "The 5 values agree on its sign. They span 33 kJ/mol, or 16% of ωB97M-V's.", "its_parts_kJ_per_mol": {"ωB97M-V electronic energy": 238.9, "spin–orbit shift": -22.8, "PBE0-D3(BJ) zero-point energy": -17.3, "heating to 298 K": 3.5}, "PBE0-D3(BJ)_entropy_at_298_K_J_per_mol_K": 204, "ωB97M-V_Gibbs_energy_at_1_bar_kJ_per_mol": {"298 K": 142, "500 K": 100, "700 K": 58}, "D3(BJ)_dispersion's_part_of_PBE0's_value_kJ_per_mol": 16.4}, "the_broken_bond_in_PBE0-D3(BJ)": {"ligand": "iPr", "distances_Å": {"Te–C": 2.166}, "bond_order": 0.94, "relaxed_force_constant_N_per_m": 192, "ligand's_intrinsic_charge_e": -0.1, "ligand's_Bader_charge_e": -0.17, "electronic_energy_to_part_the_unrelaxed_fragments_kJ_per_mol": 263, "their_relaxation_afterwards_kJ_per_mol": {"the rest": 0, "the ligand": -28}}, "ceilings_on_the_rate": {"method": "A rough ceiling, as no path was searched: the equilibrium constant, times the rate at which the two products would rejoin if every collision of hard spheres 5 Å across did so, and at most kT/h. A barrier to rejoining, a change of spin or the need to line up makes the real rate lower, perhaps by powers of ten. It's the forward rate alone, in the high-pressure limit, so a small molecule at a reactor's pressure can be far slower, and a surface far faster. The rates aren't checked against measurements, and an error of 10 kJ/mol changes one 8-fold at 300 °C. The methods share their entropies, whose error can be tenfold too, and isn't in the spread.", "200 °C": {"log10_of_the_rate_per_s": {"ωB97M-V": -1.8, "PBE0-D3(BJ)": -1.4, "r²SCAN-D4": 0.4, "ωB97M(2)": -3.3, "CCSD(T)": -3.1}, "spread_across_methods_in_powers_of_ten": 3.7, "in_ωB97M-V": {"set_by": "the products' parting", "ΔH_kJ_per_mol": 202, "log10_of_the_prefactor_of_exp(−ΔH/RT)_per_s": 20.5}}, "300 °C": {"log10_of_the_rate_per_s": {"ωB97M-V": 2.1, "PBE0-D3(BJ)": 2.4, "r²SCAN-D4": 3.9, "ωB97M(2)": 0.8, "CCSD(T)": 1.0}, "spread_across_methods_in_powers_of_ten": 3.0, "in_ωB97M-V": {"set_by": "the products' parting", "ΔH_kJ_per_mol": 201, "log10_of_the_prefactor_of_exp(−ΔH/RT)_per_s": 20.4}}, "400 °C": {"log10_of_the_rate_per_s": {"ωB97M-V": 4.8, "PBE0-D3(BJ)": 5.1, "r²SCAN-D4": 6.3, "ωB97M(2)": 3.7, "CCSD(T)": 3.9}, "spread_across_methods_in_powers_of_ten": 2.6, "in_ωB97M-V": {"set_by": "the products' parting", "ΔH_kJ_per_mol": 200, "log10_of_the_prefactor_of_exp(−ΔH/RT)_per_s": 20.3}}}, "species": [{"species": "Te(iPr)2", "name": "diisopropyltellurium", "formula": "C6H14Te", "spin": "singlet", "starts_relaxed": {"by the learned potential": 32, "by DFT, until clearly higher": 3}, "in_PBE0-D3(BJ)": {"bonds_to_the_centre": [{"ligand": "iPr", "count": 2, "distances_Å": {"Te–C": 2.166}, "bond_order": 0.94, "relaxed_force_constant_N_per_m": 192, "ligand's_intrinsic_charge_e": -0.1}], "angles_degrees": {"C–Te–C": [97]}, "centre's_charge_e": {"intrinsic": 0.2, "Bader": 0.34}, "dipole_moment_D": 1.64, "highest_filled_level_eV": -5.6, "orbital_gap_eV": 5.2, "zero_point_energy_kJ_per_mol": 491.5, "entropy_at_298_K_J_per_mol_K": 419, "strongest_harmonic_infrared_bands_[cm⁻¹,km/mol]": [[1175, 57], [1224, 58], [3030, 156], [3103, 72], [3127, 73]], "atoms_Å": "Te 0.000 0.000 0.000; C -1.734 -1.305 -2.172; C -0.291 -0.907 -1.945; C 0.207 0.071 -2.991; H -2.087 -2.022 -1.430; H -2.388 -0.432 -2.134; H -1.844 -1.769 -3.158; H 0.348 -1.792 -1.942; H 1.254 0.337 -2.836; H 0.116 -0.370 -3.989; H -0.382 0.991 -2.982; C -0.713 -1.226 2.643; C -0.816 -1.621 1.182; C -0.122 -2.935 0.892; H 0.331 -1.109 2.946; H -1.234 -0.290 2.851; H -1.154 -2.004 3.273; H -1.867 -1.679 0.896; H -0.211 -3.228 -0.155; H 0.941 -2.875 1.135; H -0.565 -3.734 1.497"}}, {"species": "Te(iPr)", "name": "isopropyltellurium", "formula": "C3H7Te", "spin": "doublet", "⟨S²⟩_in_ωB97M-V": 0.753, "starts_relaxed": {"by the learned potential": 16, "by DFT, until clearly higher": 1}, "in_PBE0-D3(BJ)": {"bonds_to_the_centre": [{"ligand": "iPr", "count": 1, "distances_Å": {"Te–C": 2.168}, "bond_order": 0.96, "relaxed_force_constant_N_per_m": 185, "ligand's_intrinsic_charge_e": -0.07}], "centre's_charge_e": {"intrinsic": 0.07, "Bader": 0.14}, "centre's_intrinsic_spin_population": 1.01, "dipole_moment_D": 1.7, "highest_filled_level_eV": -5.84, "orbital_gap_eV": 2.19, "zero_point_energy_kJ_per_mol": 243.2, "entropy_at_298_K_J_per_mol_K": 336, "strongest_harmonic_infrared_bands_[cm⁻¹,km/mol]": [[1174, 27], [1227, 39], [3028, 62], [3106, 23], [3130, 31]], "atoms_Å": "Te 0.000 0.000 0.000; C -0.920 2.879 -0.191; C -1.241 1.557 -0.858; C -1.032 1.600 -2.359; H -1.569 3.663 -0.598; H 0.116 3.170 -0.375; H -1.078 2.847 0.889; H -2.265 1.263 -0.632; H -1.682 2.364 -2.798; H 0.001 1.855 -2.604; H -1.269 0.648 -2.838"}}, {"species": "iPr", "name": "isopropyl radical", "formula": "C3H7", "smiles": "C[CH]C", "spin": "doublet", "⟨S²⟩_in_ωB97M-V": 0.754}], "run_times": ["search over shapes, conformers and spins, with the learned potential OrbMol-v2, 3 runs (10 to 21 atoms): 12 to 123 s each on 4 vCPUs (AMD EPYC, Intel Xeon).", "PBE0-D3(BJ) relaxations and vibrations, in the DFT code (21 atoms): 241 s on 8 vCPUs (AMD EPYC).", "single points in four functionals, with PBE0's charges and bond orders, in the DFT code (21 atoms): 132 s on 8 vCPUs (AMD EPYC).", "PBE0-D3(BJ) relaxations and vibrations, in the DFT code, 2 runs (10 to 11 atoms): 15 to 285 s each on 4 vCPUs (AMD EPYC).", "single points in four functionals, with PBE0's charges and bond orders, in the DFT code, 2 runs (10 to 11 atoms): 28 to 191 s each on 4 vCPUs (AMD EPYC).", "PBE0 single points without and with spin–orbit coupling, in the DFT code (21 atoms): 13 s on 8 vCPUs (AMD EPYC).", "CCSD(T) in a triple-zeta basis, and MP2 in a quadruple-zeta one, in the DFT code (21 atoms): 268 s on 32 vCPUs (AMD EPYC).", "PBE0 single points without and with spin–orbit coupling, in the DFT code, 2 runs (10 to 11 atoms): 13 to 62 s each on 4 vCPUs (AMD EPYC).", "CCSD(T) in a triple-zeta basis, and MP2 in a quadruple-zeta one, in the DFT code (11 atoms): 213 s on 16 vCPUs (AMD EPYC).", "CCSD(T) in a triple-zeta basis, and MP2 in a quadruple-zeta one, in the DFT code (10 atoms): 24 s on 8 vCPUs (AMD EPYC).", "PBE0-D3(BJ) single points of the two unrelaxed fragments, in the DFT code (11 atoms): 16 s on 4 vCPUs (AMD EPYC)."]}